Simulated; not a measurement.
{"formula": "MnPd5", "space_group": "P-62m", "property": "magnetic ground state among collinear orders", "method": {"name": "r²SCAN", "program": "dft", "known_error": "On metals of V to Ni other than oxides and halides in our tests, it told rightly whether a magnet has a net moment or is an antiferromagnet in 82 of 96, made strong magnets' net moments 14% too large on average, and gave moments to 13 of 22 that have no magnetic order. Its competing phases and elements may have used one too. Put on one zero, their energies agreed within 0.13 meV per atom in nine of ten, but about one magnetic run in fifty ended in another state."}, "notes": ["The moments are spins alone, and a site's is that within a sphere whose radius is about 0.4 of its atom's shortest bond.", "A label such as Pd1 counts that element's sites, in the structure's order.", "Moments that are too large can reverse the polarisation's sign, as they do in iron.", "In our tests r²SCAN made most magnetic metals' net moments too large, a few by over half. A weak moment can be several times too large, and even a large one may not be real."], "caution": "Some of these results are doubtful; see the notes after them.", "structure": {"cell": {"a": 4.799, "c": 4.501}, "sites": [["Mn", "1a", 0, 0, 0], ["Pd", "2c", "1/3", "2/3", 0], ["Pd", "3g", 0.3333, 0, 0.5]], "relaxed_in": "r²SCAN", "starting_structure": "a calculated one from the Open Quantum Materials Database"}, "values": {"magnetic_order": "ferromagnetic", "kind_of_order_is_decided_in_this_method": true, "net_moment_μB_per_formula_unit": 5.6, "magnetisation_T": 0.73, "site_moments_μB": {"Mn": 4.23, "Pd1": 0.21, "Pd2": 0.29}, "spin_polarisation_at_fermi_level_percent": -50, "list_of_orders": [{"order": "parallel spins", "energy_meV_per_magnetic_atom": 0}, {"order": "spins opposed in all of the Mn–Mn pairs at 4.49 Å and 2/3 at 4.80 Å", "energy_meV_per_magnetic_atom": 0.6}, {"order": "spins opposed in none of the Mn–Mn pairs at 4.49 Å and 2/3 at 4.80 Å", "energy_meV_per_magnetic_atom": 5.9}, {"order": "spins opposed in all of the Mn–Mn pairs at 4.49 Å and none at 4.80 Å", "energy_meV_per_magnetic_atom": 8.7}]}, "ground_state": {"method": "r²SCAN", "program": "dft", "energy_above_hull_meV_per_atom": 30}, "notes_on_the_results": {"notes": ["By their coarse meshes of k-points, the list's energies can be several meV off.", "The polarisation is averaged over about 0.1 eV, and is negative since it favours the minority spin.", "The crystal lies 30 meV per atom above another structure of this formula, one built by analogy with a form of FePd₅, in space group Cmmm.", "This is the lowest state found from four collinear starts. The list's distances and energies, per Mn, are from rougher runs with fewer k-points, on the structure relaxed from parallel spins. With the two compared states relaxed and with the full k-points, the best other state lies 5.8 meV per Mn higher."]}}